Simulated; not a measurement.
{"formula": "CsMnPO3F3", "space_group": "P2_1", "property": "band gap and magnetic moments under pressure", "method": {"name": "r²SCAN+U (U = 1.7 eV on Mn), from cells of slightly less and more volume with the shape and atoms relaxed, at 0 K", "program": "dft", "known_error": "In our tests of r²SCAN on nine mostly stiff crystals without moments, the gap's dE/d ln V was on average 1.0 eV from the measured one and its dE/dP 7 meV per GPa, though a soft crystal's error per GPa can be many times that, and those tests say nothing of a magnet's slopes."}, "notes": ["The remaining notes are on the crystal's structure and ground state.", "In our tests on oxides, the gap in r²SCAN with a U missed measured ones by 0.5 eV on average, and was about as often too wide as too narrow.", "r²SCAN+U can choose the wrong magnetic order, or give one to a crystal that really has none."], "caution": "Some of these results are doubtful; see the notes after them.", "values": {"gap_slope_with_pressure_meV_per_GPa": -31.9, "gap_slope_with_log_volume_eV": 1.01, "least_direct_gap_slope_with_log_volume_eV": 0.99, "log_moment_slope_with_log_volume": 0.05, "hydrostatic_bulk_modulus_GPa": 31.7}, "structure": {"cell": {"a": 7.595, "b": 9.949, "c": 7.667, "beta": 100.17}, "sites": [["Cs", "2a", 0.2345, 0, 0.2896], ["Cs", "2a", 0.2576, 0.2478, 0.7848], ["Mn", "2a", 0.0228, 0.8708, 0.7655], ["Mn", "2a", 0.2624, 0.6295, 0.4646], ["P", "2a", 0.1641, 0.632, 0.0518], ["P", "2a", 0.3959, 0.3523, 0.3598], ["O", "2a", 0.0394, 0.7115, 0.9119], ["O", "2a", 0.114, 0.4861, 0.0507], ["O", "2a", 0.1784, 0.7034, 0.2308], ["O", "2a", 0.2045, 0.3045, 0.357], ["O", "2a", 0.4156, 0.5046, 0.3656], ["O", "2a", 0.4782, 0.7773, 0.5017], ["F", "2a", 0.0036, 0.5151, 0.3972], ["F", "2a", 0.1259, 0.7594, 0.5583], ["F", "2a", 0.2337, 0.9386, 0.8778], ["F", "2a", 0.3176, 0.5404, 0.6736], ["F", "2a", 0.3559, 0.6426, 0.0067], ["F", "2a", 0.4404, 0.3103, 0.1759]], "relaxed_in": "r²SCAN+U (U = 1.7 eV on Mn)", "starting_structure": "a measured one from the Crystallography Open Database"}, "ground_state": {"method": "r²SCAN+U", "program": "dft", "energy_above_hull_meV_per_atom": 0, "band_gap_eV": 2.2, "magnetic_order": "antiferromagnetic", "kind_of_order_is_decided_in_this_method": false}, "notes_on_the_results": {"notes": ["With 2% less and more volume (steps of 0.02 in ln V), and the shape and atoms relaxed, in the same magnetic order, the pressure changes by +0.67 and −0.60 GPa, which is a bulk modulus of 31.7 GPa. Each 1% of volume changes a by 0.52%, b by 0.26% and c by 0.30%, and the angles too.", "The r²SCAN+U gap changes by −18 meV when squeezed and by +22 meV when stretched, so dE/d ln V is 1.01 eV and dE/dP is −31.9 meV per GPa.", "The least direct gap changes by −17 meV when squeezed and by +22 meV when stretched, so its dE/d ln V is 0.99 eV and its dE/dP is −31.3 meV per GPa.", "The integral of the spin density's size, which is 0.46 μB per atom, changes by −0.09% when squeezed and by +0.09% when stretched, so d ln m/d ln V is 0.05.", "A slope of under 1 eV in the volume is within the method's error, so even its sign is unsure.", "The remaining notes are on the crystal's structure and ground state.", "The magnetic order is undecided, since the lowest states are too close to rank with confidence.", "The gap depends on the order: in r²SCAN+U and on the same k-points, another state, with a net moment of 4.0 μB per formula unit, has a gap that is 0.22 eV narrower."]}, "run_times": {"this_property": ["r²SCAN+U relaxation in a fixed cell, 7 runs (36 atoms, 72 k-points, spin-polarised): from 3.2 min (4 steps) to 6.1 min (8 steps) on 16 vCPUs (AMD EPYC), summing to 32 min.", "r²SCAN+U single point with band energies, 3 runs (36 atoms, 72 k-points, spin-polarised): from 1.9 min to 2.1 min (both of those: bands at 52 k-points) on 16 vCPUs (AMD EPYC), summing to 6.1 min.", "Together these used 10 vCPU-hours."]}}